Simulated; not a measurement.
{"series": "Binding of L, with a charge of 0, to give Co(II) with 3 × L, at a net charge of +2", "what_changes": "the ligand L", "about": "These values are gathered from the members' own records, and the series may have further members that aren't given here. A pair of members is compared in the methods that have both. The methods disagree on it if two put it in opposite orders, each by more than any stated margin, and it's otherwise too close to tell if one is within that margin. Signs are counted likewise. A percentage is null where the mean size is within the margin. Agreement between methods doesn't show that they're right.", "quantities": [{"quantity": "log₁₀ K of binding, with 12 outer waters", "methods_and_checks": ["Single points in def2-TZVPD and SMD water, with any CCSD(T) in a local approximation (DLPNO) and near its basis limit, on B3LYP-D4's structures and vibrations of the lowest forms that a learned potential proposed, at 25 °C. Any CCSD(T) has ωB97M-V's outer waters. All methods share their arrangements, which scatter by about 6 kJ/mol a solute, so small differences between members may be chance. Against 553 binding constants that were measured, or follow from measured constants, ωB97M-V's values with 12 outer waters were 2.5 powers of ten off on average (50% of their mean size), with a mean error of +1.8. The other methods' average misses were: PBE0-D3(BJ) 3.3, r²SCAN-D4 2.9, CCSD(T) 2.5 (on 131). Between like-charged cases that differ only in the ion or the ligand, the 2741 changes were off by 67% of their measured mean size, and 92% of the 1754 of a power of ten or more had the right sign. Within one oxidation state, the 2708 changes were off by 67% of their measured mean size, and 92% of the 1736 of a power of ten or more had the right sign. The check of ωB97M-V, whose marks were 2 powers of ten, 50% and 85%, was missed."], "members": [{"member": "ammonia, as NH₃", "note": "[Co(NH₃)₂(H₂O)₄]²⁺ + NH₃ ⇌ [Co(NH₃)₃(H₂O)₃]²⁺ + H₂O.", "ωB97M-V": 2.6, "PBE0-D3(BJ)": 2.3, "r²SCAN-D4": 2.2}, {"member": "ethylenediamine, as C₂H₈N₂", "note": "[Co(C₂H₈N₂)₂(H₂O)₂]²⁺ + C₂H₈N₂ ⇌ [Co(C₂H₈N₂)₃]²⁺ + 2 H₂O. Its record lists a doubt.", "ωB97M-V": 4.6, "PBE0-D3(BJ)": 4.7, "r²SCAN-D4": 2.9}, {"member": "hydroxylamine, as NH₂OH", "note": "[Co(NH₂OH)₂(H₂O)₄]²⁺ + NH₂OH ⇌ [Co(NH₂OH)₃(H₂O)₃]²⁺ + H₂O.", "ωB97M-V": 2.3, "PBE0-D3(BJ)": 2.7, "r²SCAN-D4": 3.1}, {"member": "imidazole, as C₃H₄N₂", "note": "[Co(C₃H₄N₂)₂(H₂O)₄]²⁺ + C₃H₄N₂ ⇌ [Co(C₃H₄N₂)₃(H₂O)₃]²⁺ + H₂O.", "ωB97M-V": 2.8, "PBE0-D3(BJ)": 3.5, "r²SCAN-D4": 2.7}], "agreement": {"margin": 0.5, "all methods": {"on_each_member's_sign": {"agree": 4, "disagree": 0}, "on_each_pair's_order": {"agree": 1, "disagree": 0, "too_close_to_tell": 5}}, "PBE0-D3(BJ) against ωB97M-V": {"on_each_member's_sign": {"agree": 4, "disagree": 0}, "on_each_pair's_order": {"agree": 3, "disagree": 0, "too_close_to_tell": 3}, "mean_difference": 0.225, "mean_absolute_difference_as_percent_of_the_mean_size": 12.2, "mean_absolute_difference_in_changes_between_members_as_percent_of_their_mean_size": 46.5}, "r²SCAN-D4 against ωB97M-V": {"on_each_member's_sign": {"agree": 4, "disagree": 0}, "on_each_pair's_order": {"agree": 1, "disagree": 0, "too_close_to_tell": 5}, "mean_difference": -0.35, "mean_absolute_difference_as_percent_of_the_mean_size": 24.4, "mean_absolute_difference_in_changes_between_members_as_percent_of_their_mean_size": 109.9}}}, {"quantity": "log₁₀ K of binding, with no outer waters", "methods_and_checks": ["Single points in def2-TZVPD and SMD water, with any CCSD(T) in a local approximation (DLPNO) and near its basis limit, on B3LYP-D4's structures and vibrations of the lowest forms that a learned potential proposed, at 25 °C. Each species' form was chosen by ωB97M-V, allowing for outer waters, and so needn't be its lowest without them, or in another method. Against 553 binding constants that were measured, or follow from measured constants, ωB97M-V's values with no outer waters were 9.3 powers of ten off on average (185% of their mean size), with a mean error of +9.3. The other methods' average misses were: PBE0-D3(BJ) 10.0, r²SCAN-D4 10.1, LC-ωPBE-D3(BJ) 10.4, CCSD(T) 9.1 (on 188). Between like-charged cases that differ only in the ion or the ligand, the 2741 changes were off by 121% of their measured mean size, and 93% of the 1754 of a power of ten or more had the right sign. Within one oxidation state, the 2708 changes were off by 120% of their measured mean size, and 93% of the 1736 of a power of ten or more had the right sign. The check of ωB97M-V, whose marks were 2 powers of ten, 50% and 85%, was missed."], "members": [{"member": "ammonia, as NH₃", "note": "[Co(NH₃)₂(H₂O)₄]²⁺ + NH₃ ⇌ [Co(NH₃)₃(H₂O)₃]²⁺ + H₂O.", "ωB97M-V": 3.6, "PBE0-D3(BJ)": 4.3, "r²SCAN-D4": 3.8, "LC-ωPBE-D3(BJ)": 4.6}, {"member": "ethylenediamine, as C₂H₈N₂", "note": "[Co(C₂H₈N₂)₂(H₂O)₂]²⁺ + C₂H₈N₂ ⇌ [Co(C₂H₈N₂)₃]²⁺ + 2 H₂O. Its record lists a doubt.", "ωB97M-V": 8.4, "PBE0-D3(BJ)": 9.3, "r²SCAN-D4": 8.3, "LC-ωPBE-D3(BJ)": 10.6}, {"member": "hydroxylamine, as NH₂OH", "note": "[Co(NH₂OH)₂(H₂O)₄]²⁺ + NH₂OH ⇌ [Co(NH₂OH)₃(H₂O)₃]²⁺ + H₂O.", "ωB97M-V": 1.8, "PBE0-D3(BJ)": 2.4, "r²SCAN-D4": 2.3, "LC-ωPBE-D3(BJ)": 2.5}, {"member": "imidazole, as C₃H₄N₂", "note": "[Co(C₃H₄N₂)₂(H₂O)₄]²⁺ + C₃H₄N₂ ⇌ [Co(C₃H₄N₂)₃(H₂O)₃]²⁺ + H₂O.", "ωB97M-V": 1.6, "PBE0-D3(BJ)": 1.9, "r²SCAN-D4": 1.4, "LC-ωPBE-D3(BJ)": 2.6}], "agreement": {"margin": 0.5, "all methods": {"on_each_member's_sign": {"agree": 4, "disagree": 0}, "on_each_pair's_order": {"agree": 5, "disagree": 0, "too_close_to_tell": 1}}, "PBE0-D3(BJ) against ωB97M-V": {"on_each_member's_sign": {"agree": 4, "disagree": 0}, "on_each_pair's_order": {"agree": 5, "disagree": 0, "too_close_to_tell": 1}, "mean_difference": 0.625, "mean_absolute_difference_as_percent_of_the_mean_size": 16.2, "mean_absolute_difference_in_changes_between_members_as_percent_of_their_mean_size": 8.6}, "r²SCAN-D4 against ωB97M-V": {"on_each_member's_sign": {"agree": 4, "disagree": 0}, "on_each_pair's_order": {"agree": 5, "disagree": 0, "too_close_to_tell": 1}, "mean_difference": 0.1, "mean_absolute_difference_as_percent_of_the_mean_size": 6.5, "mean_absolute_difference_in_changes_between_members_as_percent_of_their_mean_size": 10.8}, "LC-ωPBE-D3(BJ) against ωB97M-V": {"on_each_member's_sign": {"agree": 4, "disagree": 0}, "on_each_pair's_order": {"agree": 5, "disagree": 0, "too_close_to_tell": 1}, "mean_difference": 1.22, "mean_absolute_difference_as_percent_of_the_mean_size": 31.8, "mean_absolute_difference_in_changes_between_members_as_percent_of_their_mean_size": 20.3}}}, {"quantity": "the product's shortest bond from the centre to that ligand, in Å", "methods_and_checks": ["B3LYP-D4 in C-PCM water, with no outer waters. Each species' form was chosen by ωB97M-V, allowing for outer waters, and so needn't be its lowest without them, or in another method."], "members": [{"member": "ammonia, as NH₃", "note": "In [Co(NH₃)₃(H₂O)₃]²⁺.", "B3LYP-D4": 2.138}, {"member": "ethylenediamine, as C₂H₈N₂", "note": "In [Co(C₂H₈N₂)₃]²⁺.", "B3LYP-D4": 2.191}, {"member": "hydroxylamine, as NH₂OH", "note": "In [Co(NH₂OH)₃(H₂O)₃]²⁺.", "B3LYP-D4": 2.042}, {"member": "imidazole, as C₃H₄N₂", "note": "In [Co(C₃H₄N₂)₃(H₂O)₃]²⁺.", "B3LYP-D4": 2.087}]}]}